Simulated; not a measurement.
{"series": "added F (1/4 for each (1×1) cell), on bare bcc (100) faces of the class: metal", "what_changes": "the material, and with it the slab's cell and thickness", "about": "These values are gathered from the members' own records, and the series may have further members that aren't given here. A pair of members is compared in the methods that have both. The methods disagree on it if two put it in opposite orders, each by more than any stated margin, and it's otherwise too close to tell if one is within that margin. Signs are counted likewise. A percentage is null where the mean size is within the margin. Agreement between methods doesn't show that they're right.", "quantities": [{"quantity": "the mean energy of 1/2 F₂(g) → F(surface), in eV", "methods_and_checks": ["r²SCAN+rVV10, on the lowest structures that a search on learned potentials and DFT's relaxations found. A mean or a change counts from the starting surface. RPBE and rev-vdW-DF2 are single points on the r²SCAN+rVV10 structures and lattice, and of those only rev-vdW-DF2 has dispersion. The cell keeps the untreated lattice, so a modified layer can be strained. Energies have no zero-point, thermal or spin–orbit terms, and none is a barrier. Against measurements, r²SCAN+rVV10 overbound atoms on metals by a mean 12% of their bonds (28% for halogens), where RPBE erred by 5%, and its shifts of levels were off by 38%. Both missed our marks."], "members": [{"member": "bare Mo(100), at 2.5 per nm²", "note": "The added atoms lie on the surface, and break none of its back bonds. These changes count from a shifted, turned or mirrored copy of the starting surface, which is nearer to this structure. Its own record lists a doubt.", "r²SCAN+rVV10": -4.63, "RPBE": -4.09, "rev-vdW-DF2": -4.35}, {"member": "bare Nb(100), at 2.3 per nm²", "note": "The added atoms lie on the surface, and break none of its back bonds. Its own record lists a doubt.", "r²SCAN+rVV10": -5.22, "RPBE": -4.66, "rev-vdW-DF2": -4.92}, {"member": "bare W(100), at 2.5 per nm²", "note": "The added atoms lie on the surface, and break none of its back bonds. Its own record lists a doubt.", "r²SCAN+rVV10": -4.78, "RPBE": -4.33, "rev-vdW-DF2": -4.49}], "agreement": {"margin": 0.03, "all methods": {"on_each_member's_sign": {"agree": 3, "disagree": 0}, "on_each_pair's_order": {"agree": 3, "disagree": 0}}, "RPBE against r²SCAN+rVV10": {"on_each_member's_sign": {"agree": 3, "disagree": 0}, "on_each_pair's_order": {"agree": 3, "disagree": 0}, "mean_difference": 0.517, "mean_absolute_difference_as_percent_of_the_mean_size": 10.6, "mean_absolute_difference_in_changes_between_members_as_percent_of_their_mean_size": 18.6}, "rev-vdW-DF2 against r²SCAN+rVV10": {"on_each_member's_sign": {"agree": 3, "disagree": 0}, "on_each_pair's_order": {"agree": 3, "disagree": 0}, "mean_difference": 0.29, "mean_absolute_difference_as_percent_of_the_mean_size": 5.9, "mean_absolute_difference_in_changes_between_members_as_percent_of_their_mean_size": 3.4}}}, {"quantity": "the change of the work function, in eV", "methods_and_checks": ["r²SCAN+rVV10, on the lowest structures that a search on learned potentials and DFT's relaxations found. A mean or a change counts from the starting surface. RPBE and rev-vdW-DF2 are single points on the r²SCAN+rVV10 structures and lattice, and of those only rev-vdW-DF2 has dispersion. The cell keeps the untreated lattice, so a modified layer can be strained. Energies have no zero-point, thermal or spin–orbit terms, and none is a barrier. Against measurements, r²SCAN+rVV10 overbound atoms on metals by a mean 12% of their bonds (28% for halogens), where RPBE erred by 5%, and its shifts of levels were off by 38%. Both missed our marks."], "members": [{"member": "bare Mo(100), at 2.5 per nm²", "note": "Its own record lists a doubt.", "r²SCAN+rVV10": 0.42, "RPBE": 0.43, "rev-vdW-DF2": 0.42}, {"member": "bare Nb(100), at 2.3 per nm²", "note": "Its own record lists a doubt.", "r²SCAN+rVV10": 0.15, "RPBE": 0.19, "rev-vdW-DF2": 0.18}, {"member": "bare W(100), at 2.5 per nm²", "note": "Its own record lists a doubt.", "r²SCAN+rVV10": 0.41, "RPBE": 0.43, "rev-vdW-DF2": 0.44}], "agreement": {"margin": 0.03, "all methods": {"on_each_member's_sign": {"agree": 3, "disagree": 0}, "on_each_pair's_order": {"agree": 2, "disagree": 0, "too_close_to_tell": 1}}, "RPBE against r²SCAN+rVV10": {"on_each_member's_sign": {"agree": 3, "disagree": 0}, "on_each_pair's_order": {"agree": 2, "disagree": 0, "too_close_to_tell": 1}, "mean_difference": 0.0233, "mean_absolute_difference_as_percent_of_the_mean_size": 7.1, "mean_absolute_difference_in_changes_between_members_as_percent_of_their_mean_size": 11.1}, "rev-vdW-DF2 against r²SCAN+rVV10": {"on_each_member's_sign": {"agree": 3, "disagree": 0}, "on_each_pair's_order": {"agree": 2, "disagree": 0, "too_close_to_tell": 1}, "mean_difference": 0.02, "mean_absolute_difference_as_percent_of_the_mean_size": 6.1, "mean_absolute_difference_in_changes_between_members_as_percent_of_their_mean_size": 11.1}}}]}